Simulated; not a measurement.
{"formula": "ScRhAu2", "space_group": "P4/mmm", "property": "surface energy and work function", "of": {"face": "(0 0 1)", "termination": "half a plane of Au, with ScRh at 2.11 Å beneath it as cut"}, "method": {"name": "r²SCAN on a slab", "program": "dft", "known_error": "In our r²SCAN tests, work functions were 0.2 eV too low on average and up to 0.7 (37 faces of 16 crystals), and five elements' mean surface energies within 21% of measurement; compounds' are untested."}, "notes": ["The surface stress is rough: in our test on one face of a metal, it went from 0.8 to 1.9 N/m with the mesh and the thickness.", "The cut leaves half of one plane on each side, and a face that ends in a whole plane can have very different values.", "The cut breaks 25.5 Rh–Au (2.89 Å), 25.5 Sc–Au (2.89 Å) and 12.8 Au–Au (2.80 Å) bonds per nm², for the two new faces together.", "The slab is bare and stoichiometric. A learned potential (PET-OMat) chose its cut and starting positions, from which r²SCAN relaxed it. A reconstruction may have been missed, and no other thickness was tried.", "The values leave out spin–orbit coupling."], "structure": {"cell": {"a": 3.958, "c": 4.225}, "sites": [["Sc", "1a", 0, 0, 0], ["Rh", "1c", 0.5, 0.5, 0], ["Au", "2e", 0, 0.5, 0.5]], "relaxed_in": "r²SCAN", "starting_structure": "a calculated one from the Open Quantum Materials Database", "slab": {"atoms": 32, "thickness_A": 16.9, "surface_cell": {"a": 5.6, "b": 5.6, "gamma": 90.0}}}, "values": {"surface_energy_J_per_m2": 1.68, "work_function_eV": 4.49, "tensile_surface_stress_averaged_over_directions_N_per_m": 2.2, "outer_atoms_move_out_from_slab_middle_A": {"Au": -0.22}}, "ground_state": {"method": "r²SCAN", "program": "dft", "energy_above_hull_meV_per_atom": 0, "magnetic_order": "none"}, "notes_on_the_results": {"notes": ["Another cut of this face gives 1.75 J/m², as the mean of its two sides."]}, "run_times": {"this_property": ["The learned potential PET-OMat, first guess at the structure, which DFT may not use (4 atoms): 12 s on 4 vCPUs (AMD EPYC).", "The learned potential PET-OMat, screening and relaxations of candidate slabs, 3 runs (at most 112 atoms): from 24 s (1 face) to 2.4 min (13 faces) on 16 vCPUs, summing to 3.3 min.", "r²SCAN relaxation in a fixed cell, 5 runs (cell with vacuum): from 20 s (16 atoms, 100 k-points, 4 steps) to 1.8 min (32 atoms, 49 k-points, 4 steps) on 16 vCPUs, summing to 4.2 min.", "r²SCAN single point, 5 runs: from 8 s (8 atoms, 1,700 k-points) to 74 s (32 atoms, 100 k-points, cell with vacuum) on 16 vCPUs, summing to 3.6 min.", "r²SCAN single point, 5 runs: from 25 s (4 atoms, 3,136 k-points) to 2.0 min (16 atoms, 196 k-points, cell with vacuum) on 4 vCPUs (Intel Xeon), summing to 5.1 min.", "Together these used 3.3 vCPU-hours.", "These runs were for 5 cuts of its faces together."]}}